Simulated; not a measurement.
{"formula": "C7H6Cl2N2S", "space_group": "P-1", "property": "Bader charges", "method": {"name": "r²SCAN+rVV10, with Bader's analysis of the density", "program": "our DFT code", "known_error": "In our tests on over 100 crystals, our DFT code's and VASP's mean charges of an element differed by 0.01 e in the median, and by about 0.3 e at most, in perchlorates, where our DFT code's match a calculation with all the electrons."}, "notes": ["Sites are numbered by element in the order of the structure's list, and are given only where an element's atoms differ by 0.05 e or more.", "A Bader charge is not an oxidation state: in a salt it's usually smaller, and in an alloy it also counts how the atoms share the space.", "Our own script averages the atoms' charges, and gives any maximum of the density on a bond between two like atoms of a non-metal or metalloid to those atoms.", "The remaining notes are on the crystal's structure and ground state.", "In a crystal of molecules, the gap in r²SCAN+rVV10 was typically 35 to 45% narrower than by G₀W₀ in our tests."], "structure": {"cell": {"a": 5.628, "b": 8.439, "c": 9.503, "alpha": 106.07, "beta": 97.28, "gamma": 92.86}, "sites": [["C", "2i", 0.048, 0.4341, 0.259], ["C", "2i", 0.1051, 0.8037, 0.0101], ["C", "2i", 0.1053, 0.2994, 0.0087], ["C", "2i", 0.1601, 0.6701, 0.7592], ["C", "2i", 0.1798, 0.4189, 0.1431], ["C", "2i", 0.2381, 0.7882, 0.8943], ["C", "2i", 0.3665, 0.7704, 0.5834], ["H", "2i", 0.1066, 0.5272, 0.3634], ["H", "2i", 0.1281, 0.9268, 0.6787], ["H", "2i", 0.3171, 1.0065, 0.5783], ["H", "2i", 0.3417, 0.4998, 0.1564], ["H", "2i", 0.3603, 0.5361, 0.6019], ["H", "2i", 0.4033, 0.8665, 0.9095], ["N", "2i", 0.2584, 0.9097, 0.6133], ["N", "2i", 0.3004, 0.6505, 0.643], ["S", "2i", 0.4173, 0.2593, 0.5294], ["Cl", "2i", 0.2074, 0.9491, 0.1776], ["Cl", "2i", 0.2747, 0.2796, 0.8668]], "relaxed_in": "r²SCAN+rVV10", "starting_structure": "a measured one from the Crystallography Open Database"}, "values": {"mean_charges_e": {"C": 0.22, "H": 0.28, "N": -1.32, "S": -0.15, "Cl": -0.23}, "charges_of_unlike_sites_e": {"C1": 0.01, "C2": 0.09, "C3": 0.09, "C4": 0.39, "C5": 0.03, "C6": 0.03, "C7": 0.91, "H1": 0.09, "H2": 0.46, "H3": 0.48, "H4": 0.1, "H5": 0.48, "H6": 0.09}, "mean_basin_volumes_Å3": {"C": 9.6, "H": 4.6, "N": 14.9, "S": 31.4, "Cl": 28.2}}, "ground_state": {"method": "r²SCAN+rVV10", "program": "our DFT code", "energy_above_hull_meV_per_atom": 264, "magnetic_order": "none"}, "notes_on_the_results": {"notes": ["The remaining notes are on the crystal's structure and ground state.", "Its volume ends 6% smaller than in the measured structure from which it began. The calculation leaves out thermal and zero-point expansion."]}, "run_times": {"this_property": ["Our DFT code, r²SCAN+rVV10 single point with Bader charges (36 atoms, 96 k-points): 18 s on 16 vCPUs (AMD EPYC)."]}}